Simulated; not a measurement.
{"formula": "NiSnAs", "space_group": "Pmn2_1", "property": "plasma frequency and Fermi velocity", "method": {"name": "r²SCAN", "program": "The DFT code and BoltzTraP2 26.3.1", "known_error": "In our tests on 28 metals, its plasma frequencies missed the measured ones by 13% in the median and were mostly too high, most of all in the magnets Fe and FeSn, at 1.7 and 2.6 times the measured."}, "notes": ["BoltzTraP2 interpolated the bands from 315 irreducible k-points. The sums over the Fermi surface are at 300 K, without spin–orbit coupling. The plasma frequency is Drude's, unscreened. All electrons are taken to have one mean free path λ, which isn't calculated. Correlations that make electrons heavier are left out."], "structure": {"cell": {"a": 3.432, "b": 5.108, "c": 6.255}, "sites": [["Ni", "2a", 0, 0.2108, 0], ["Sn", "2a", 0, 0.4461, 0.3629], ["As", "2a", 0, 0.046, 0.6472]], "relaxed_in": "r²SCAN", "starting_structure": "a calculated one, made by putting other elements into a structure from the Materials Project or the Crystallography Open Database and relaxing it with the learned potential PET-OMat"}, "values": {"plasma_frequency_eV": 4.87, "rms_fermi_velocity_1e5_m_per_s": 7.72, "resistivity_times_mean_free_path_1e-16_ohm_m2": 16.4, "lowest_plasma_frequency_eV": 3.02, "highest_plasma_frequency_eV": 6.23, "resistivity_times_mean_free_path_along_best_axis_1e-16_ohm_m2": 9.83, "resistivity_times_mean_free_path_along_worst_axis_1e-16_ohm_m2": 43.8}, "ground_state": {"method": "r²SCAN", "program": "dft", "energy_above_hull_meV_per_atom": 30, "magnetic_order": "none"}, "notes_on_the_results": {"notes": ["The plasma frequency is 6.23 eV along a, 4.80 along b and 3.02 along c, with a root mean square of 4.87. On their own k-mesh, these sums have 0.28 states per eV and atom at the Fermi level.", "The resistivity times λ is 9.83 × 10⁻¹⁶ Ω m² along a, 17.2 along b and 43.8 along c, with a harmonic mean of 16.4.", "The remaining notes are on the crystal's structure and ground state.", "The crystal lies 30 meV per atom above another structure of this formula, one from Alexandria in space group P2_1/c."]}, "run_times": {"this_property": ["r²SCAN single point with band energies (6 atoms, 420 k-points, bands at 126 k-points): 19 s on 4 vCPUs (AMD EPYC).", "r²SCAN single point with band energies, 2 runs (6 atoms, 420 k-points): 7 s (bands at 315 k-points) and 17 s (bands at 320 k-points) on 16 vCPUs (AMD EPYC).", "BoltzTraP2, band interpolation and Boltzmann transport, 2 runs (6 atoms, 6 bands): 6 s (126 irreducible k-points) and 6 s (315 irreducible k-points) on 4 vCPUs (AMD EPYC).", "Together these used 8.5 vCPU-minutes."]}}